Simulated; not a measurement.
{"formula": "Ca4S3Cl2", "space_group": "C2/m", "property": "Bader charges", "method": {"name": "r²SCAN+rVV10, with Bader's analysis of the density", "program": "our DFT code", "known_error": "In our tests on over 100 crystals, our DFT code's and VASP's mean charges of an element differed by 0.01 e in the median, and by about 0.3 e at most, in perchlorates, where our DFT code's match a calculation with all the electrons."}, "notes": ["A Bader charge is not an oxidation state: in a salt it's usually smaller, and in an alloy it also counts how the atoms share the space.", "Our own script averages the atoms' charges, and gives any maximum of the density on a bond between two like atoms of a non-metal or metalloid to those atoms.", "The remaining notes are on the crystal's structure and ground state.", "The gap in r²SCAN+rVV10 is typically 20 to 30% too narrow, by our tests."], "structure": {"cell": {"a": 13.393, "b": 3.996, "c": 10.035, "beta": 121.57}, "sites": [["Ca", "4i", 0.2164, 0, 0.2911], ["Ca", "4i", 0.4005, 0, 0.1012], ["S", "2a", 0, 0, 0], ["S", "4i", 0.1954, 0, 0.8038], ["Cl", "4i", 0.3816, 0, 0.6134]], "relaxed_in": "r²SCAN+rVV10", "starting_structure": "a calculated one from the Alexandria database"}, "values": {"mean_charges_e": {"Ca": 1.53, "S": -1.49, "Cl": -0.83}, "mean_basin_volumes_Å3": {"Ca": 13.3, "S": 35.1, "Cl": 33.2}}, "ground_state": {"method": "r²SCAN+rVV10", "program": "our DFT code", "energy_above_hull_meV_per_atom": 54, "magnetic_order": "none"}, "run_times": {"this_property": ["Our DFT code, r²SCAN+rVV10 single point with Bader charges (9 atoms, 180 k-points): 36 s on 4 vCPUs (Intel Xeon)."]}}